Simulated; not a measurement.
{"formula": "V2O5", "space_group": "Pmmn", "property": "Pockels effect", "method": {"name": "the symmetry of the structure as r²SCAN+rVV10 relaxed it, within 0.03 Å", "program": "dft", "known_error": "It is exact for that structure, but the relaxation can lose a weak distortion, and can't find one that the starting structure's symmetry forbids."}, "notes": ["The remaining notes are on the crystal's structure and ground state.", "A real form can lie above another if it is made at high pressure or temperature. DFT can also misrank two forms, as r²SCAN puts rutile above anatase, and hcp Co above bcc.", "In our tests on thirteen oxides of pentavalent V, the gap in r²SCAN was from 13% narrower than the measured one to 30% wider, and more often wider."], "caution": "The crystal's structure or ground state is in some doubt; see the notes after the results.", "structure": {"origin_choice": 2, "cell": {"a": 3.535, "b": 11.563, "c": 4.222}, "sites": [["V", "4e", 0.25, 0.1018, 0.1119], ["O", "2a", 0.25, 0.25, 0.0065], ["O", "4e", 0.25, 0.1032, 0.4853], ["O", "4e", 0.25, 0.5687, 0.9962]], "relaxed_in": "r²SCAN+rVV10", "starting_structure": "a measured one from the Crystallography Open Database"}, "values": {"largest_r_pm_per_V": 0.0, "largest_n3r_pm_per_V": 0.0, "largest_n3r_over_the_permittivity_along_the_field_pm_per_V": 0.0}, "ground_state": {"method": "r²SCAN+rVV10", "program": "dft", "energy_above_hull_meV_per_atom": 13, "magnetic_order": "none"}, "notes_on_the_results": {"notes": ["It is zero, since the crystal has an inversion centre.", "The remaining notes are on the crystal's structure and ground state.", "The crystal's relaxation began in space group Pmn2_1 with 14 atoms in the primitive cell, and ended within 0.03 Å of the higher symmetry of space group Pmmn.", "The crystal lies 13 meV per atom above another structure of this formula, one from our own calculations in space group P4/n."]}}